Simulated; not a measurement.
{"property": "capture of carriers at a defect's level", "host": "wurtzite AlN", "formula": "AlN", "space_group": "P6_3mc", "defect": "Mg on a site of Al next to S on a site of N", "symbol": "Mg_Al–S_N", "level": "(+1/0)", "series": ["Capture at the levels of Mg_Al–S_N in wurtzite AlN", "Capture at the (+1/0) level of Mg_Al in wurtzite AlN, alone and with a neighbouring defect", "Capture at the (+1/0) level of S_N in wurtzite AlN, alone and with a neighbouring defect"], "method": "Every value is calculated by DFT, and not measured, in our plane-wave PAW DFT code. Each is under its method's name: the screened hybrid HSE06; DD-r²SCAN, which is r²SCAN with a share of 1/ε∞ = 0.236 of unscreened exact exchange; the middle-range hybrid HISS; or plain r²SCAN, whose gap is too narrow. The cell has 160 sites, on r²SCAN's lattice, with one mean-value k-point and smooth cutoffs centred on 480 eV (HSE06 and HISS) and 510 eV (DD-r²SCAN and r²SCAN). Each charge's start came from a search of many sites, shapes and spins in r²SCAN and HSE06, on an earlier build. HSE06 relaxed those starts. To find two states that a downhill path joins, one charge's structure is then given the other charge and relaxed. Each method relaxed both states at those spins, and followed each along the line through the minima, with closed shells kept unpolarised. Lower electronic states were searched for at both minima's structures, and not at the other points. The points take a looser SCF tolerance than the default, which moved a test's energy by under 0.2 meV. Where the carrier leaves its orbital on the defect, the difference of the two curves is extended as a straight line. Levels have Kumagai and Oba's correction (Phys. Rev. B 89, 195205), and count from that method's own band edges. The ions beyond the cell are added, as a second vibration that a point charge displaces, to the relaxation energies, Huang–Rhys factors, light, barriers and cross-sections. Cross-sections follow Alkauskas, Yan and Van de Walle (Phys. Rev. B 90, 075202), on each method's anharmonic curves. All take HSE06's electron–phonon coupling with the bands within 26 meV of the edge, uncorrected for the cell's charge, and a point charge's Sommerfeld factor at HSE06's harmonic mean mass. That analysis is by our own code. There is no spin–orbit coupling, dispersion term, vibrational entropy or narrowing of the gap by vibrations.", "lab_check": {"result": "This kind missed most of the marks that were set before it was compared with measurements. Only its levels passed. The figures are HSE06's, mostly for Si, Ge and GaN, and no gate oxide or silicon nitride was checked.", "levels": "Passed in HSE06 and DD-r²SCAN, and missed in the other two. 55 of 57 were found, and missed by 0.13 eV on average (10% of the gap), and by up to 0.67. DD-r²SCAN's missed by 0.13, HISS's by 0.18 and r²SCAN's by 0.28. Differences within a host missed by 0.14 eV, which is 90% of their mean size, though those over 0.2 eV had the right sign in 93% of pairs. The only three in oxides (Ga₂O₃ and ZnO) were all about 0.4 eV too shallow (34 to 71% of their depth). HSE06's gaps of GaN and AlN are 8% too narrow, and the other hybrids' 5 to 16% too wide. Oxides' gaps may be further off.", "relaxation_energies": "Missed. 20 were too large by 0.17 eV on average (53% of the measured mean), as an offset and not a factor, and the other hybrids' were larger still. In GaN about 0.07 eV of that comes from how the measured ones are defined. Changes within a host were good to 28%, and those over 0.1 eV had the right sign in 96% of pairs. Ten phonon energies were 37% too low, largely as they leave out the ions beyond the cell.", "light": "Missed. All 16 energies were too low, by 0.45 eV on average (17%; DD-r²SCAN's missed by 12% and HISS's by 11%) and by up to 1.3 in ZnO, though changes over 0.2 eV within a host all had the right sign. Ten widths in GaN were within 11% on average, but their order was unreliable.", "cross_sections": "Missed badly. 30 of 44 got a value. The 16 that release under three times their relaxation energy were off by a median factor of 10, and by up to 10⁵. The other 14 were off by a median factor of about 6,000, and by up to 10¹⁰ or more, nearly all too low, as were all 7 at attractive centres.", "barriers": "Missed. The cross-sections' own had a value for only 11, which missed by 0.02 eV on average, or as much as their size. Of the 16 classical barriers on the curves, 8 were under 0.1 eV, and the rest were 0.12 to 2.3 eV. So a high barrier or a small cross-section here doesn't show that the real capture is slow."}, "known_error": "A random sample, of 69 levels of 25 defects, was repeated in HSE06 in a cell about twice as large, at one k-point. In gaps over 2 eV the levels moved by 0.3% of the gap on average, the relaxation energies by 1.5% of their mean and the barriers by 5% of theirs. In narrower gaps those were 1.3%, 7% and 27%, the last mostly in a few cases. Cross-sections typically moved under twofold, but at worst by over 10⁵ (in Ge). By the later, fuller set of those repeats, about one in nine distances between the minima, and one in seven Huang–Rhys factors, moved by 10% or more. Searching 26 crossings in all coordinates changed their barriers by about 20% of their mean, and lowered 5 by over 0.1 eV. In a small cell, VASP's HSE06 repeated 172 sums of the two relaxation energies to 0.3% of their mean in the wider gaps, and to 0.5% in the narrower. In one more it ended in another electronic state, and was 55% higher. A barrier that rests on an extended curve is rough. Searching 61 defects again, with three times the random moves, found a lower state at 7 of their 183 stable charges (4%).", "definitions": "Q is the mass-weighted distance along the straight line from the higher charge's minimum (x = 0) to the lower's (x = 1). A charge's relaxation energy is its energy at the other's structure above its own minimum. Its phonon energy is from the cell's curvature along Q about that minimum, and its Huang–Rhys factor counts the phonons in its relaxation. A barrier on the curves is the least classical energy at which the two states meet, with the carrier at its band's edge. Tunnelling or a crossing off the line can make a real activation energy far lower, and a repulsive centre's field adds to it. Marcus's is (released − λ)²/4λ, for the mean relaxation energy λ, where the two are within twofold. A capture is inverted if it releases more than the final charge's relaxation energy. Light's energies are vertical ones, between the level and that band's edge. They're given where they lie in the gap and both charges keep the carrier on the defect, and don't show that it glows. A width is at half height, for a Gaussian. It takes one vibration along the line for all those in the cell, and so is narrower than they would give wherever soft and stiff ones both take part. A cross-section is for direct capture by many phonons alone, into one final structure, and is the coefficient over √(3kT/m), with the density-of-states mass. It leaves out capture through excited or hydrogen-like states, other vibrations, Auger capture and light, so a real one can be far larger. The carrier is taken to be in its band, though many oxides trap holes by themselves. A host's atom between the sites, with an empty site beside it, has sometimes just swung aside by about 1 Å, with its bonds whole. A small v is a vacancy.", "notes_with_values_in_HSE06_unless_they_name_another_method": ["Some of these results are doubtful; see the notes after them."], "band_gap_eV": {"HSE06": 5.59, "DD-r²SCAN": 6.65, "HISS": 6.62, "r²SCAN": 4.91}, "level_above_valence_band_eV": {"HSE06": 0.28, "DD-r²SCAN": 0.79, "HISS": 0.69, "r²SCAN": -0.13}, "distance_between_the_minima_u½Å": {"HSE06": 1.41, "DD-r²SCAN": 1.47, "HISS": 1.51, "r²SCAN": 1.04}, "longest_move_of_an_atom_Å": {"HSE06": 0.12, "DD-r²SCAN": 0.12, "HISS": 0.13, "r²SCAN": 0.08}, "part_of_each_relaxation_energy_from_ions_beyond_the_cell_eV": 0.2, "states": [{"charge": 1, "net_spin_μB": 1, "structure_in_HSE06": "One Mg lies 0.59 Å from a 4-fold site of Al, with 4 N at 1.96 to 2.41 Å and 1 S at 2.35 Å. One S lies on a 4-fold site of N, with 3 Al at 2.19 to 2.22 Å and 1 Mg at 2.35 Å. Those two atoms are 2.35 Å apart.", "relaxation_is_a_rough_one_from_an_extended_curve_in": "r²SCAN", "relaxation_energy_eV": {"HSE06": 0.59, "DD-r²SCAN": 0.77, "HISS": 0.88, "r²SCAN": 0.32}, "phonon_energy_meV": {"HSE06": 45, "DD-r²SCAN": 49, "HISS": 50, "r²SCAN": 37}, "Huang_Rhys_factor": {"HSE06": 10.0, "DD-r²SCAN": 14.0, "HISS": 15.0, "r²SCAN": 5.2}}, {"charge": 0, "net_spin_μB": 0, "structure_in_HSE06": "One Mg lies 0.48 Å from a 4-fold site of Al, with 4 N at 1.99 to 2.53 Å and 1 S at 2.34 Å. One S lies on a 4-fold site of N, with 3 Al at 2.19 Å and 1 Mg at 2.34 Å. Those two atoms are 2.34 Å apart.", "relaxation_energy_eV": {"HSE06": 0.84, "DD-r²SCAN": 0.94, "HISS": 1.0, "r²SCAN": 0.56}, "phonon_energy_meV": {"HSE06": 53, "DD-r²SCAN": 55, "HISS": 56, "r²SCAN": 54}, "Huang_Rhys_factor": {"HSE06": 14.0, "DD-r²SCAN": 15.0, "HISS": 16.0, "r²SCAN": 8.5}}], "electron_capture": {"reaction": "Mg_Al–S_N(+1) + e⁻ → Mg_Al–S_N(0)", "centre": "attractive", "energy_released_eV": {"HSE06": 5.31, "DD-r²SCAN": 5.86, "HISS": 5.93, "r²SCAN": 5.03}, "barrier_on_the_curves_eV": {"HSE06": "over 2.5", "DD-r²SCAN": "over 2.5", "HISS": "over 2.5", "r²SCAN": "over 2.5"}, "Marcus's_barrier_eV": {"HSE06": "over 2.5", "DD-r²SCAN": "over 2.5", "HISS": "over 2.5", "r²SCAN": "over 2.5"}, "emitted_light_eV": {"HSE06": 4.48, "DD-r²SCAN": 4.93, "HISS": 4.92, "r²SCAN": 4.47}, "its_width_at_0_K_eV": {"HSE06": 0.56, "DD-r²SCAN": 0.59, "HISS": 0.61, "r²SCAN": 0.52}, "absorbed_light_that_frees_the_carrier_eV": {"DD-r²SCAN": 6.63}, "doubts_on_the_cross_section": "In HSE06 the capture releases over three times its relaxation energy, where one vibration gives far too little, and other routes usually take over. The coupling along the line is very weak, as it is where symmetry forbids it, so other vibrations, or a band just past the edge, may carry the capture. An attractive centre often captures much faster through its hydrogen-like states.", "direct_multiphonon_cross_section_at_300_K_cm²": {"HSE06": "under 1e-24", "DD-r²SCAN": "under 1e-24", "HISS": "under 1e-24", "r²SCAN": "under 1e-24"}, "in_HSE06": {"coupling_eV_per_u½Å": 0.0021, "coupling_taken_at": "Mg_Al–S_N(+1)", "Sommerfeld_factor_at_300_K": 11.0}}, "hole_capture": {"reaction": "Mg_Al–S_N(0) + h⁺ → Mg_Al–S_N(+1)", "centre": "neutral", "energy_released_eV": {"HSE06": 0.28, "DD-r²SCAN": 0.79, "HISS": 0.69, "r²SCAN": -0.13}, "barrier_rests_on_an_extended_curve_in": "DD-r²SCAN", "barrier_on_the_curves_eV": {"HSE06": 0.06, "DD-r²SCAN": 0.0, "HISS": 0.01}, "Marcus's_barrier_eV": {"HSE06": 0.07, "DD-r²SCAN": 0.0, "HISS": 0.02, "r²SCAN": 0.18}, "absorbed_light_that_frees_the_carrier_eV": {"HSE06": 1.11, "DD-r²SCAN": 1.72, "HISS": 1.69, "r²SCAN": 0.44}, "direct_multiphonon_cross_section_at_300_K_cm²": {"HSE06": 6e-16, "DD-r²SCAN": 4.3e-15, "HISS": 3e-15, "r²SCAN": 1.8e-18}, "its_range_among_the_hybrids_in_decades": 0.9, "in_HSE06": {"coupling_eV_per_u½Å": 0.027, "coupling_taken_at": "Mg_Al–S_N(+1)", "Sommerfeld_factor_at_300_K": 1.0, "coefficient_at_300_K_cm³_per_s": 5.5e-09, "cross_section_cm²": {"150 K": 7.1e-16, "450 K": 5.8e-16}, "its_activation_energy_near_300_K_eV": 0.0}}, "agreement_between_methods": {"the_level_lies": {"in the gap's lower half": "HSE06, DD-r²SCAN and HISS", "outside the gap": "r²SCAN"}, "the_lower_barrier_on_the_curves_is": {"the hole's": "HSE06, DD-r²SCAN, HISS and r²SCAN"}, "the_electron's_capture_is": {"inverted": "HSE06, DD-r²SCAN, HISS and r²SCAN"}, "the_hole's_capture_is": {"not inverted": "HSE06, HISS and r²SCAN", "inverted": "DD-r²SCAN"}, "range_of_λ_among_the_hybrids_as_percent_of_its_mean": 27}, "atoms_in_HSE06": {"orbital_that_takes_the_carrier": "By Löwdin's projections at x = 0.5 and one k-point, which can make like atoms differ, it has 57% on N3 (mostly p), 6% on S1 (mostly p) and 5% on N6 (mostly p), and 6% on the half of the atoms that is furthest from the defect.", "bonds_and_near_distances_that_change_most_Å_from_+1_to_0": ["N3–Mg1 2.117 → 1.987", "N4–Mg1 2.411 → 2.534", "Al4–N3 1.966 → 1.851", "Al6–N3 1.903 → 1.837", "N3–Al5 1.901 → 1.836", "Al4–N4 1.885 → 1.927"], "columns": "atom | place at x = 0, in Å from the defect's middle | move to x = 1, in Å | moments at x = 0 and 1, in μB | Bader charges likewise", "nearest_atoms": ["Mg1 | -0.05 0.03 -1.17 | 0.06 -0.04 0.10 | 0.04 0.00 | 1.68 1.68", "S1 | 0.05 -0.03 1.17 | -0.05 0.03 0.09 | 0.05 0.00 | -1.65 -1.70", "N1 | 0.01 1.99 -1.28 | -0.01 -0.01 0.01 | 0.01 0.00 | -2.45 -2.46", "N2 | -1.71 -1.01 -1.29 | 0.01 0.01 0.01 | 0.01 0.00 | -2.45 -2.46", "N3 | 1.78 -1.03 -1.27 | -0.06 0.03 -0.01 | 0.61 0.00 | -1.87 -2.46", "Al1 | 1.81 -1.05 2.00 | -0.01 0.01 -0.02 | 0.00 0.00 | 2.46 2.46", "Al2 | -1.76 -1.04 1.97 | -0.02 0.00 0.02 | 0.00 0.00 | 2.46 2.46", "Al3 | 0.01 2.05 1.97 | -0.01 0.02 0.02 | 0.00 0.00 | 2.46 2.46", "N4 | -0.01 0.00 -3.58 | 0.02 -0.01 -0.03 | 0.00 0.00 | -2.50 -2.50", "Al4 | 1.59 -0.93 -3.22 | 0.03 -0.02 0.10 | 0.03 0.00 | 2.48 2.48", "Al5 | 3.19 0.03 -0.56 | -0.06 -0.06 -0.05 | 0.02 0.00 | 2.48 2.48", "Al6 | 1.57 -2.79 -0.57 | 0.01 0.08 -0.05 | 0.02 0.00 | 2.48 2.48", "N5 | -4.69 -0.91 -1.19 | 0.01 0.00 0.00 | 0.01 0.00 | -2.48 -2.48", "N6 | 4.67 -0.91 -1.19 | 0.02 0.00 0.00 | 0.04 0.00 | -2.45 -2.48"]}, "curves_in_HSE06": {"columns": "x | Q in u½Å | the cell's energy in eV above its own minimum, of Mg_Al–S_N(+1) | of Mg_Al–S_N(0). Brackets mark a point that the curve leaves out, as one charge's electrons are changing their state there or before it, and a dash one that wasn't obtained.", "points": ["-2.33 | -3.28 | 2.589 | 6.030", "-1.69 | -2.39 | 1.392 | 4.111", "-1.10 | -1.55 | 0.597 | 2.603", "-0.54 | -0.76 | 0.144 | 1.452", "0.00 | 0.00 | 0.000 | 0.636", "0.25 | 0.35 | 0.031 | 0.364", "0.50 | 0.71 | 0.119 | 0.164", "0.75 | 1.06 | 0.255 | 0.042", "1.00 | 1.41 | (0.393) | 0.000", "1.46 | 2.06 | (0.593) | 0.148", "1.92 | 2.71 | – | 0.611", "2.38 | 3.36 | – | 1.411", "2.85 | 4.03 | – | 2.611"]}, "host_crystal": {"primitive_cell_Å": ["3.1071 0.0000 0.0000", "-1.5536 2.6908 0.0000", "0.0000 0.0000 4.9789"], "supercell_matrix": [[-4, 0, 0], [1, -2, 2], [2, 5, 0]], "nearest_image_Å": 12.4, "means_over_directions_in_r²SCAN": {"optical_permittivity": 4.24, "static_permittivity": 8.23, "mean_longitudinal_optical_phonon_meV": 113}, "masses_of_one_band_and_valley_in_HSE06": {"electron": {"density_of_states": 0.3, "harmonic_mean": 0.3}, "hole": {"density_of_states": 1.6, "harmonic_mean": 0.64}}}, "notes_on_the_results": {"notes_with_values_in_HSE06_unless_they_name_another_method": ["In HSE06 and DD-r²SCAN the carrier changes its orbital on the defect between the minima. The curves keep to one orbital, so barriers beyond that change are less sure.", "In r²SCAN the level lies outside the gap, so one of the two charges would give up its carrier to a band."]}, "run_times": ["HSE06 relaxation and search for lower electronic states in our DFT code, 3 runs (160 atoms): 18 to 31 s each on one H100.", "HSE06 in our DFT code: both charges' relaxations, the points of both curves, and the searches for lower electronic states (160 atoms): 132 s on one H100.", "HSE06 relaxation of the perfect supercell, and band edges in the primitive cell, in our DFT code (160 atoms): 16 s on one H200.", "HSE06 electron–phonon couplings with the band edges in our DFT code (160 atoms): 86 s on one H100.", "DD-r²SCAN in our DFT code: both charges' relaxations, the points of both curves, and the searches for lower electronic states (160 atoms): 212 s on one H100.", "DD-r²SCAN relaxation of the perfect supercell, and band edges in the primitive cell, in our DFT code (160 atoms): 17 s on one H200.", "HISS in our DFT code: both charges' relaxations, the points of both curves, and the searches for lower electronic states (160 atoms): 191 s on one H100.", "HISS relaxation of the perfect supercell, and band edges in the primitive cell, in our DFT code (160 atoms): 34 s on one H200.", "r²SCAN in our DFT code: both charges' relaxations, the points of both curves, and the searches for lower electronic states (160 atoms): 630 s on 32 vCPUs (AMD EPYC 9755).", "r²SCAN relaxation of the perfect supercell, and band edges in the primitive cell, in our DFT code (160 atoms): 12 s on one H200."]}